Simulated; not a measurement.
{"series": "elimination from an adsorbed fragment, as the reaction changes (crystal: Si; face: (001)-2×1; cover of the other sites: H; top layers: with its top layer of Ge; bridging neighbouring atoms of two dimers in one row (Ge and Ge))", "what_changes": "the reaction", "about": "These values are gathered from the members' own records, and the series may have further members that aren't given here. A pair of members is compared in the methods that have both. The methods disagree on it if two put it in opposite orders, each by more than any stated margin, and it's otherwise too close to tell if one is within that margin. Signs are counted likewise. A percentage is null where the mean size is within the margin. Agreement between methods doesn't show that they're right.", "quantities": [{"quantity": "the barrier from the lowest earlier minimum on the surface to the saddle, in eV", "methods_and_checks": ["Plane-wave PAW DFT on slabs in the DFT code, with no zero-point terms. A learned potential proposed the structures, r²SCAN+rVV10 converged them, and any other method is a single point on those. This sort of step hasn't been checked against measurements. Where 17 of our saddles' energies from the gas were set against experiments, mostly for small molecules on silicon and metals, r²SCAN+rVV10 was off by 0.38 eV on average (70% of their mean size), and too low in 16. On the same structures the error was 0.30 eV (55%) in rev-vdW-DF2, 0.28 eV (51%) in RPBE. RPBE has no dispersion term, so can put a state that dispersion binds, as it does a large adsorbed molecule, far too high. The methods' agreement is therefore also counted without it. A value “on a cluster” is a hybrid's on the slab, corrected to the named method on a cluster that is cut from it, and so isn't independent of that hybrid's."], "members": [{"member": "GeH₂* → Ge* + H₂(g)", "note": "Its own record lists a doubt.", "r²SCAN+rVV10": 1.63, "CCSD(T) on a cluster": 1.81, "HSE06-D3(BJ)": 1.7, "rev-vdW-DF2": 1.46, "RPBE": 1.5, "ωB97M-V": 1.82}, {"member": "SiHCl* → Si* + HCl(g)", "r²SCAN+rVV10": 2.82, "CCSD(T) on a cluster": 2.84, "HSE06-D3(BJ)": 2.79, "rev-vdW-DF2": 2.49, "RPBE": 2.36, "ωB97M-V on a cluster": 2.88}, {"member": "SiH₂* → Si* + H₂(g)", "r²SCAN+rVV10": 1.99, "CCSD(T) on a cluster": 2.17, "HSE06-D3(BJ)": 2.02, "rev-vdW-DF2": 1.86, "RPBE": 1.87, "ωB97M-V": 2.13}, {"member": "SnH₂* → Sn* + H₂(g)", "note": "In its lowest product a fragment is also bonded to a further atom of the surface, and other members may have missed such a form.", "r²SCAN+rVV10": 1.55, "CCSD(T) on a cluster": 1.68, "HSE06-D3(BJ)": 1.66, "rev-vdW-DF2": 1.38, "RPBE": 1.49, "ωB97M-V on a cluster": 1.83}], "agreement": {"margin": 0.03, "all methods but CCSD(T) on a cluster and RPBE and ωB97M-V on a cluster": {"on_each_member's_sign": {"agree": 4, "disagree": 0}, "on_each_pair's_order": {"agree": 6, "disagree": 0}}, "all methods": {"on_each_member's_sign": {"agree": 4, "disagree": 0}, "on_each_pair's_order": {"agree": 5, "disagree": 0, "too_close_to_tell": 1}}, "HSE06-D3(BJ) against r²SCAN+rVV10": {"on_each_member's_sign": {"agree": 4, "disagree": 0}, "on_each_pair's_order": {"agree": 6, "disagree": 0}, "mean_difference": 0.045, "mean_absolute_difference_as_percent_of_the_mean_size": 3.0, "mean_absolute_difference_in_changes_between_members_as_percent_of_their_mean_size": 11.0}, "rev-vdW-DF2 against r²SCAN+rVV10": {"on_each_member's_sign": {"agree": 4, "disagree": 0}, "on_each_pair's_order": {"agree": 6, "disagree": 0}, "mean_difference": -0.2, "mean_absolute_difference_as_percent_of_the_mean_size": 10.0, "mean_absolute_difference_in_changes_between_members_as_percent_of_their_mean_size": 14.4}, "ωB97M-V against r²SCAN+rVV10": {"on_each_member's_sign": {"agree": 2, "disagree": 0}, "on_each_pair's_order": {"agree": 1, "disagree": 0}, "mean_difference": 0.165, "mean_absolute_difference_as_percent_of_the_mean_size": 9.1, "mean_absolute_difference_in_changes_between_members_as_percent_of_their_mean_size": 13.9}, "CCSD(T) on a cluster against r²SCAN+rVV10": {"on_each_member's_sign": {"agree": 4, "disagree": 0}, "on_each_pair's_order": {"agree": 6, "disagree": 0}, "mean_difference": 0.128, "mean_absolute_difference_as_percent_of_the_mean_size": 6.4, "mean_absolute_difference_in_changes_between_members_as_percent_of_their_mean_size": 12.7}, "RPBE against r²SCAN+rVV10": {"on_each_member's_sign": {"agree": 4, "disagree": 0}, "on_each_pair's_order": {"agree": 5, "disagree": 0, "too_close_to_tell": 1}, "mean_difference": -0.192, "mean_absolute_difference_as_percent_of_the_mean_size": 9.6, "mean_absolute_difference_in_changes_between_members_as_percent_of_their_mean_size": 29.0}, "ωB97M-V on a cluster against r²SCAN+rVV10": {"on_each_member's_sign": {"agree": 2, "disagree": 0}, "on_each_pair's_order": {"agree": 1, "disagree": 0}, "mean_difference": 0.17, "mean_absolute_difference_as_percent_of_the_mean_size": 7.8, "mean_absolute_difference_in_changes_between_members_as_percent_of_their_mean_size": 17.3}}}, {"quantity": "the largest rise on the whole way from the reactants to the products, any desorption included, in eV", "methods_and_checks": ["Plane-wave PAW DFT on slabs in the DFT code, with no zero-point terms. A learned potential proposed the structures, r²SCAN+rVV10 converged them, and any other method is a single point on those. This sort of step hasn't been checked against measurements. Where 17 of our saddles' energies from the gas were set against experiments, mostly for small molecules on silicon and metals, r²SCAN+rVV10 was off by 0.38 eV on average (70% of their mean size), and too low in 16. On the same structures the error was 0.30 eV (55%) in rev-vdW-DF2, 0.28 eV (51%) in RPBE. RPBE has no dispersion term, so can put a state that dispersion binds, as it does a large adsorbed molecule, far too high. The methods' agreement is therefore also counted without it. A value “on a cluster” is a hybrid's on the slab, corrected to the named method on a cluster that is cut from it, and so isn't independent of that hybrid's."], "members": [{"member": "GeH₂* → Ge* + H₂(g)", "note": "Its own record lists a doubt.", "r²SCAN+rVV10": 1.63, "CCSD(T) on a cluster": 1.81, "HSE06-D3(BJ)": 1.7, "rev-vdW-DF2": 1.46, "RPBE": 1.5, "ωB97M-V": 1.82}, {"member": "SiHCl* → Si* + HCl(g)", "r²SCAN+rVV10": 2.82, "CCSD(T) on a cluster": 2.84, "HSE06-D3(BJ)": 2.79, "rev-vdW-DF2": 2.49, "RPBE": 2.36, "ωB97M-V on a cluster": 2.88}, {"member": "SiH₂* → Si* + H₂(g)", "r²SCAN+rVV10": 1.99, "CCSD(T) on a cluster": 2.17, "HSE06-D3(BJ)": 2.02, "rev-vdW-DF2": 1.86, "RPBE": 1.87, "ωB97M-V": 2.13}, {"member": "SnH₂* → Sn* + H₂(g)", "note": "In its lowest product a fragment is also bonded to a further atom of the surface, and other members may have missed such a form.", "r²SCAN+rVV10": 1.55, "CCSD(T) on a cluster": 1.68, "HSE06-D3(BJ)": 1.66, "rev-vdW-DF2": 1.38, "RPBE": 1.49, "ωB97M-V on a cluster": 1.83}], "agreement": {"margin": 0.03, "all methods but CCSD(T) on a cluster and RPBE and ωB97M-V on a cluster": {"on_each_member's_sign": {"agree": 4, "disagree": 0}, "on_each_pair's_order": {"agree": 6, "disagree": 0}}, "all methods": {"on_each_member's_sign": {"agree": 4, "disagree": 0}, "on_each_pair's_order": {"agree": 5, "disagree": 0, "too_close_to_tell": 1}}, "HSE06-D3(BJ) against r²SCAN+rVV10": {"on_each_member's_sign": {"agree": 4, "disagree": 0}, "on_each_pair's_order": {"agree": 6, "disagree": 0}, "mean_difference": 0.045, "mean_absolute_difference_as_percent_of_the_mean_size": 3.0, "mean_absolute_difference_in_changes_between_members_as_percent_of_their_mean_size": 11.0}, "rev-vdW-DF2 against r²SCAN+rVV10": {"on_each_member's_sign": {"agree": 4, "disagree": 0}, "on_each_pair's_order": {"agree": 6, "disagree": 0}, "mean_difference": -0.2, "mean_absolute_difference_as_percent_of_the_mean_size": 10.0, "mean_absolute_difference_in_changes_between_members_as_percent_of_their_mean_size": 14.4}, "ωB97M-V against r²SCAN+rVV10": {"on_each_member's_sign": {"agree": 2, "disagree": 0}, "on_each_pair's_order": {"agree": 1, "disagree": 0}, "mean_difference": 0.165, "mean_absolute_difference_as_percent_of_the_mean_size": 9.1, "mean_absolute_difference_in_changes_between_members_as_percent_of_their_mean_size": 13.9}, "CCSD(T) on a cluster against r²SCAN+rVV10": {"on_each_member's_sign": {"agree": 4, "disagree": 0}, "on_each_pair's_order": {"agree": 6, "disagree": 0}, "mean_difference": 0.128, "mean_absolute_difference_as_percent_of_the_mean_size": 6.4, "mean_absolute_difference_in_changes_between_members_as_percent_of_their_mean_size": 12.7}, "RPBE against r²SCAN+rVV10": {"on_each_member's_sign": {"agree": 4, "disagree": 0}, "on_each_pair's_order": {"agree": 5, "disagree": 0, "too_close_to_tell": 1}, "mean_difference": -0.192, "mean_absolute_difference_as_percent_of_the_mean_size": 9.6, "mean_absolute_difference_in_changes_between_members_as_percent_of_their_mean_size": 29.0}, "ωB97M-V on a cluster against r²SCAN+rVV10": {"on_each_member's_sign": {"agree": 2, "disagree": 0}, "on_each_pair's_order": {"agree": 1, "disagree": 0}, "mean_difference": 0.17, "mean_absolute_difference_as_percent_of_the_mean_size": 7.8, "mean_absolute_difference_in_changes_between_members_as_percent_of_their_mean_size": 17.3}}}, {"quantity": "the reaction energy, in eV", "methods_and_checks": ["Plane-wave PAW DFT on slabs in the DFT code, with no zero-point terms. A learned potential proposed the structures, r²SCAN+rVV10 converged them, and any other method is a single point on those. This sort of step hasn't been checked against measurements. Where 17 of our saddles' energies from the gas were set against experiments, mostly for small molecules on silicon and metals, r²SCAN+rVV10 was off by 0.38 eV on average (70% of their mean size), and too low in 16. On the same structures the error was 0.30 eV (55%) in rev-vdW-DF2, 0.28 eV (51%) in RPBE. RPBE has no dispersion term, so can put a state that dispersion binds, as it does a large adsorbed molecule, far too high. The methods' agreement is therefore also counted without it. A value “on a cluster” is a hybrid's on the slab, corrected to the named method on a cluster that is cut from it, and so isn't independent of that hybrid's."], "members": [{"member": "GeH₂* → Ge* + H₂(g)", "note": "Its own record lists a doubt.", "r²SCAN+rVV10": 0.56, "CCSD(T) on a cluster": 0.61, "HSE06-D3(BJ)": 0.6, "rev-vdW-DF2": 0.3, "RPBE": 0.27, "ωB97M-V": 0.73}, {"member": "SiHCl* → Si* + HCl(g)", "r²SCAN+rVV10": 2.07, "CCSD(T) on a cluster": 2.01, "HSE06-D3(BJ)": 2.04, "rev-vdW-DF2": 1.83, "RPBE": 1.55, "ωB97M-V on a cluster": 2.11}, {"member": "SiH₂* → Si* + H₂(g)", "r²SCAN+rVV10": 1.22, "CCSD(T) on a cluster": 1.32, "HSE06-D3(BJ)": 1.24, "rev-vdW-DF2": 1.0, "RPBE": 0.94, "ωB97M-V": 1.4}, {"member": "SnH₂* → Sn* + H₂(g)", "note": "In its lowest product a fragment is also bonded to a further atom of the surface, and other members may have missed such a form.", "r²SCAN+rVV10": 0.11, "HSE06-D3(BJ)": 0.12, "rev-vdW-DF2": -0.13, "RPBE": -0.14}], "agreement": {"margin": 0.03, "all methods but CCSD(T) on a cluster and RPBE and ωB97M-V on a cluster": {"on_each_member's_sign": {"agree": 3, "disagree": 1}, "on_each_pair's_order": {"agree": 6, "disagree": 0}}, "all methods": {"on_each_member's_sign": {"agree": 3, "disagree": 1}, "on_each_pair's_order": {"agree": 6, "disagree": 0}}, "HSE06-D3(BJ) against r²SCAN+rVV10": {"on_each_member's_sign": {"agree": 4, "disagree": 0}, "on_each_pair's_order": {"agree": 6, "disagree": 0}, "mean_difference": 0.01, "mean_absolute_difference_as_percent_of_the_mean_size": 2.5, "mean_absolute_difference_in_changes_between_members_as_percent_of_their_mean_size": 3.4}, "rev-vdW-DF2 against r²SCAN+rVV10": {"on_each_member's_sign": {"agree": 3, "disagree": 1}, "on_each_pair's_order": {"agree": 6, "disagree": 0}, "mean_difference": -0.24, "mean_absolute_difference_as_percent_of_the_mean_size": 24.2, "mean_absolute_difference_in_changes_between_members_as_percent_of_their_mean_size": 1.8}, "ωB97M-V against r²SCAN+rVV10": {"on_each_member's_sign": {"agree": 2, "disagree": 0}, "on_each_pair's_order": {"agree": 1, "disagree": 0}, "mean_difference": 0.175, "mean_absolute_difference_as_percent_of_the_mean_size": 19.7, "mean_absolute_difference_in_changes_between_members_as_percent_of_their_mean_size": 1.5}, "RPBE against r²SCAN+rVV10": {"on_each_member's_sign": {"agree": 3, "disagree": 1}, "on_each_pair's_order": {"agree": 6, "disagree": 0}, "mean_difference": -0.335, "mean_absolute_difference_as_percent_of_the_mean_size": 33.8, "mean_absolute_difference_in_changes_between_members_as_percent_of_their_mean_size": 12.5}, "CCSD(T) on a cluster against r²SCAN+rVV10": {"on_each_member's_sign": {"agree": 3, "disagree": 0}, "on_each_pair's_order": {"agree": 3, "disagree": 0}, "mean_difference": 0.03, "mean_absolute_difference_as_percent_of_the_mean_size": 5.5, "mean_absolute_difference_in_changes_between_members_as_percent_of_their_mean_size": 10.6}}}]}